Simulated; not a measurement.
{"formula": "Sr8RhSi2O14", "space_group": "C2", "property": "dielectric response", "method": {"name": "r²SCAN finite displacements for the vibrations and the Born charges, by forces and Berry phases, and HSE06 perturbation theory for the electronic permittivity, at 0 K, in its magnetic order and averaged over that order's domains", "program": "dft", "known_error": "In our tests of this method on magnetic insulators in which HSE06 gave a value, most of them with a U, the electronic permittivity was typically 5% from the measured one (12 crystals, whose mean errors reached 10%), and the static one typically 7% (15, many measured at room temperature, whose mean errors reached 21%), but no tested crystal had a moment on a 4d or 5d metal."}, "notes": ["Perturbation theory here doesn't take r²SCAN with spin, so the electronic permittivity is HSE06's, on the same structure.", "The indices and the reflectance, at normal incidence, hold well below the gap and above the vibrations, and the polarisability is by Clausius and Mossotti's relation. A single permittivity is a mean over directions, and the single index and the reflectance follow from the mean electronic permittivity. The principal indices are listed lowest first, and the birefringence is their spread.", "Tensors have x along a and y in the plane of a and b, and a Born tensor is that of the atom at its site's listed position, with a row for each direction of the field. An element's sites are numbered in the structure's order.", "The listed frequencies are harmonic, at Γ and transverse, with each degenerate set given once. Stability away from Γ wasn't calculated.", "The remaining notes are on the crystal's structure and ground state.", "r²SCAN can choose the wrong magnetic order, or give one to a crystal that really has none."], "caution": "Some of these results are doubtful; see the notes after them.", "values": {"static_permittivity": null, "electronic_permittivity": 3.46, "ionic_permittivity": null, "refractive_index": 1.86, "principal_refractive_indices": [1.842, 1.868, 1.869], "birefringence": 0.028, "reflectance_below_the_gap": 0.09, "electronic_polarisability_Å3_per_formula_unit": 39.1, "static_permittivity_tensor": null, "electronic_permittivity_tensor": [[3.44, 0, 0.05], [0, 3.49, 0], [0.05, 0, 3.44]], "born_charges_e": [{"site": "Sr1", "mean": 2.33, "tensor": [[2.07, 0.01, -0.21], [0.01, 2.78, -0.01], [-0.24, -0.02, 2.14]]}, {"site": "Sr2", "mean": 2.49, "tensor": [[2.01, 0.05, 0.11], [0.07, 2.12, 0.06], [0.16, 0.09, 3.33]]}, {"site": "Sr3", "mean": 2.42, "tensor": [[3.14, 0.06, 0.16], [0.06, 2.12, -0.07], [0.16, -0.03, 2.0]]}, {"site": "Sr4", "mean": 2.79, "tensor": [[3.03, -0.02, 0.34], [0.03, 2.65, 0.01], [0.35, -0.01, 2.7]]}, {"site": "Rh", "mean": 3.15, "tensor": [[2.69, 0, 0.47], [0, 4.24, 0], [0.45, 0, 2.53]]}, {"site": "Si", "mean": 2.88, "tensor": [[3.06, 0.15, -0.05], [0.03, 2.75, -0.04], [0.09, -0.03, 2.84]]}, {"site": "O1", "mean": -2.04, "tensor": [[-2.15, -0.01, 0.52], [0, -1.37, -0.02], [0.55, -0.04, -2.6]]}, {"site": "O2", "mean": -2.18, "tensor": [[-1.96, 0.43, -0.43], [0.7, -2.77, 0.61], [-0.42, 0.34, -1.79]]}, {"site": "O3", "mean": -2.15, "tensor": [[-2.0, -0.48, -0.47], [-0.66, -2.73, -0.57], [-0.48, -0.39, -1.71]]}, {"site": "O4", "mean": -2.01, "tensor": [[-2.03, 0.09, -0.35], [0.11, -1.68, 0.15], [-0.3, 0.14, -2.31]]}, {"site": "O5", "mean": -1.99, "tensor": [[-2.01, 0.06, 0.33], [0.08, -1.7, -0.19], [0.22, -0.15, -2.25]]}, {"site": "O6", "mean": -2.06, "tensor": [[-2.07, 0.14, -0.05], [0.22, -2.39, -0.05], [-0.16, -0.05, -1.73]]}, {"site": "O7", "mean": -2.07, "tensor": [[-2.43, -0.64, -0.15], [-0.51, -1.9, 0.06], [-0.16, 0.01, -1.88]]}], "infrared_active_frequencies_cm-1": [47, 73, 77, 91, 92, 96, 101, 106, 109, 115, 119, 125, 127, 128, 135, 136, 145, 147, 154, 160, 165, 166, 170, 173, 179, 181, 187, 187, 193, 197, 198, 210, 216, 224, 224, 228, 249, 250, 270, 283, 302, 309, 337, 345, 361, 367, 376, 381, 387, 411, 424, 445, 455, 465, 487, 494, 507, 511, 516, 517, 525, 525, 606, 651, 837, 838, 890, 902, 903, 922, 935, 939], "permittivity_that_each_adds": null, "other_optical_frequencies_cm-1": [], "highest_polar_longitudinal_frequency_cm-1": 973}, "structure": {"cell": {"a": 18.877, "b": 5.698, "c": 7.205, "beta": 110.23}, "sites": [["Sr", "4c", 0.0236, 0, 0.7987], ["Sr", "4c", 0.0908, 0.4817, 0.4563], ["Sr", "4c", 0.1654, 0.4992, 0.9897], ["Sr", "4c", 0.1849, 0.9949, 0.2896], ["Rh", "2a", 0, 0.501, 0], ["Si", "4c", 0.1737, 0.9726, 0.7063], ["O", "4c", 0.0386, 0.5042, 0.7549], ["O", "4c", 0.0775, 0.2596, 0.1345], ["O", "4c", 0.0773, 0.7383, 0.1336], ["O", "4c", 0.0908, 0.0212, 0.5383], ["O", "4c", 0.1742, 0.0292, 0.9283], ["O", "4c", 0.1965, 0.697, 0.6997], ["O", "4c", 0.2364, 0.1366, 0.6587]], "relaxed_in": "r²SCAN", "starting_structure": "a guess, made by putting other elements into another crystal's structure, and relaxing or resizing it with learned potentials"}, "ground_state": {"method": "r²SCAN", "program": "dft", "energy_above_hull_meV_per_atom": 1, "magnetic_order": "antiferromagnetic"}, "notes_on_the_results": {"notes": ["The static permittivity is too unsure to count as a result. A polar vibration, at 47 cm⁻¹, is too near zero to tell whether the crystal would distort, since for such a vibration a real frequency under 60 cm⁻¹ can't be told from an imaginary one. As calculated, the static permittivity would be 16.2 along b, and from 12.2 to 17.5 in the plane of a and c, with a mean of 15.3. The polar vibrations' mean frequency, weighted by what each adds and taken over inverse squares, is only roughly 93 cm⁻¹.", "The lowest optical vibration's kinetic energy is 50% Sr and 43% O, and the highest one's 54% O and 46% Si.", "Where the gap without exact exchange is narrow or closed, as it is here, HSE06's electronic permittivity can be far off.", "For comparison, the crystal was relaxed again and calculated wholly in PBEsol, with a U of 3.5 eV on Rh. Its volume there is 1.8% smaller. Its gap on the k-mesh is then 0.94 eV. That gives a mean electronic permittivity of 4.02 and a static one of 16.3, with the lowest vibration at 47 cm⁻¹. That relaxation, and any run in PBEsol with phonons or Berry phases, count in this record's times, but not in its values.", "The remaining notes are on the crystal's structure and ground state.", "Without a U, the gap in r²SCAN of a compound with moments on an open d shell can be several times too narrow.", "The ground state leaves out spin–orbit coupling, which is strong on Rh, and can change or remove the moments, and with them the order and any gap."]}, "run_times": {"this_property": ["r²SCAN finite-difference Γ-point phonons with their ground state (50 atoms, 60 k-points, spin-polarised): 3.7 h on 16 vCPUs (AMD EPYC).", "r²SCAN single point with Berry-phase polarisation, 151 runs (50 atoms, 80 k-points, spin-polarised): 2.0 to 5.0 min each on 16 vCPUs (AMD EPYC), summing to 8.1 h.", "HSE06 single point (50 atoms, 18 k-points, spin-polarised): 3.0 min on 16 vCPUs (AMD EPYC).", "HSE06 DFPT permittivity and Born charges with their ground state (50 atoms, 18 k-points, further k-points of its own for the field's response, spin-polarised): 32 min on 32 vCPUs (AMD EPYC).", "PBEsol+U single point, 3 runs (50 atoms, spin-polarised): from 39 s (18 k-points) to 85 s (64 k-points) on 16 vCPUs (AMD EPYC), summing to 2.8 min.", "PBEsol+U search for the lowest filling of the orbitals (50 atoms, 6 k-points, spin-polarised, light settings): 4.9 min on 4 vCPUs (AMD EPYC).", "PBEsol+U relaxation (50 atoms, 36 k-points, spin-polarised, 6 steps): 1.9 min on 16 vCPUs (AMD EPYC).", "PBEsol+U single point with band energies, 2 runs (50 atoms, 64 k-points, spin-polarised): 3.6 min (bands at 60 k-points) and 6.0 min (bands at 110 k-points) on 16 vCPUs (AMD EPYC).", "PBEsol+U DFPT Γ-point phonons, permittivity and Born charges with their ground state (50 atoms, 36 k-points, further k-points of its own for the field's response, spin-polarised): 38 min on 16 vCPUs (AMD EPYC).", "Together these used 221 vCPU-hours."]}}